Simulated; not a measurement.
{"formula": "AgAuP3", "space_group": "C2/m", "property": "Seebeck coefficient against doping and temperature", "of": {"carriers": "electrons"}, "method": {"name": "Boltzmann equation at a constant relaxation time, on HSE06's bands with spin–orbit coupling, as our own script fitted them to its levels and r²SCAN's", "program": "Our DFT code and BoltzTraP2 26.3.1", "known_error": "In our tests on 16 doped crystals with gaps under 1 eV in r²SCAN, it missed 66 measured coefficients by 20 μV/K in the median, and nine in ten by under 70."}, "notes": ["BoltzTraP2 interpolated the bands from 449 k-points that symmetry leaves distinct, and misses further points near the edges by about 3 meV.", "The undoped values hang on the gap, and the coefficient above all on the assumption that electrons and holes have the same relaxation time. At 300 and 600 K they hold only for a perfect crystal, since a real one's defects can outnumber so few carriers. At 300 K the coefficient can be tens of μV/K off, since the sums count no state over 18 kT from the Fermi level.", "Each mass is that of one parabolic band with as many electrons and the same conductivity or Seebeck coefficient. Those are of the electrons alone, and count the undoped crystal's own among them.", "The values without an axis are for grains of all orientations side by side. In so low a symmetry the axes are the conductivity's principal ones, which are found anew at each doping and temperature.", "While one sign of carrier conducts, the coefficient depends on how the relaxation time changes with energy, and not on its length. The second set of values has scattering in proportion to the density of states, which in doped crystals missed measurements by more, nearly always falling short, and sometimes had the wrong sign.", "Doping only moves the Fermi level in the static crystal's bands, which is crude at 10²¹ per cm³. Phonon drag and polarons are left out, and whether the crystal can be so doped or so heated isn't calculated."], "caution": "Some of these results are doubtful; see the notes after them.", "structure": {"cell": {"a": 5.829, "b": 14.81, "c": 4.727, "beta": 106.85}, "sites": [["Ag", "4e", 0.25, 0.25, 0], ["Au", "4h", 0, 0.1096, 0.5], ["P", "4i", 0.3171, 0, 0.0335], ["P", "8j", 0.1671, 0.3802, 0.681]], "relaxed_in": "r²SCAN", "starting_structure": "a calculated one, made by putting other elements into a structure from the Materials Project or the Crystallography Open Database and relaxing it with the learned potential PET-OMat"}, "values": {"net_doping_per_cm3": [1e+18, 1e+19, 1e+20, 1e+21], "seebeck_coefficient_microvolt_per_K": {"300 K": [-349, -164, -44, null], "600 K": [-432, -245, -91, null], "900 K": [-286, -297, -140, null]}, "seebeck_coefficient_with_scattering_by_density_of_states_microvolt_per_K": {"300 K": [-307, -128, -24, null], "600 K": [-389, -201, -46, null], "900 K": [-316, -242, -69, null]}, "seebeck_coefficient_by_axis_microvolt_per_K": {"best conducting": {"300 K": [-346, -161, -43, null], "600 K": [-432, -241, -88, null], "900 K": [-374, -295, -134, null]}, "second": {"300 K": [-349, -164, -40, null], "600 K": [-421, -242, -110, null], "900 K": [-88, -286, -167, null]}, "third": {"300 K": [-384, -193, -55, null], "600 K": [-455, -276, -85, null], "900 K": [-154, -325, -143, null]}}, "conductivity_over_relaxation_time_1e18_per_ohm_m_s": {"300 K": [0.13, 1.3, 11, null], "600 K": [0.12, 1.2, 11, null], "900 K": [0.23, 1.2, 10, null]}, "conductivity_over_relaxation_time_by_axis_1e18_per_ohm_m_s": {"best conducting": {"300 K": [0.31, 2.9, 24, null], "600 K": [0.28, 2.7, 23, null], "900 K": [0.45, 2.5, 22, null]}, "second": {"300 K": [0.061, 0.58, 4.9, null], "600 K": [0.056, 0.54, 4.7, null], "900 K": [0.13, 0.51, 4.7, null]}, "third": {"300 K": [0.032, 0.35, 4.7, null], "600 K": [0.04, 0.4, 4.6, null], "900 K": [0.1, 0.44, 4.4, null]}}, "undoped_seebeck_coefficient_microvolt_per_K": {"300 K": -310, "600 K": -189, "900 K": -154}, "undoped_seebeck_coefficient_with_scattering_by_density_of_states_microvolt_per_K": {"300 K": -470, "600 K": -314, "900 K": -258}, "undoped_seebeck_coefficient_by_axis_microvolt_per_K": {"best conducting": {"300 K": -671, "600 K": -393, "900 K": -299}, "second": {"300 K": 11, "600 K": 47, "900 K": 66}, "third": {"300 K": 503, "600 K": 172, "900 K": 41}}, "undoped_conductivity_over_relaxation_time_1e18_per_ohm_m_s": {"300 K": 2.8e-05, "600 K": 0.016, "900 K": 0.18}, "undoped_conductivity_over_relaxation_time_by_axis_1e18_per_ohm_m_s": {"best conducting": {"300 K": 5e-05, "600 K": 0.029, "900 K": 0.32}, "second": {"300 K": 1.8e-05, "600 K": 0.011, "900 K": 0.12}, "third": {"300 K": 1.5e-05, "600 K": 0.0089, "900 K": 0.097}}, "undoped_carriers_of_each_sign_per_cm3": {"300 K": 130000000000000.0, "600 K": 8.6e+16, "900 K": 1.1e+18}, "fermi_level_above_the_conduction_band_bottom_eV": {"300 K": [-0.04, 0.03, 0.22, null], "600 K": [-0.14, -0.01, 0.21, null], "900 K": [-0.22, -0.07, 0.18, null]}, "conductivity_mass_in_electron_masses": {"300 K": [0.21, 0.22, 0.25, null], "600 K": [0.23, 0.23, 0.26, null], "900 K": [0.24, 0.25, 0.27, null]}, "seebeck_mass_in_electron_masses": {"300 K": [0.32, 0.32, 0.32, null], "600 K": [0.32, 0.33, 0.35, null], "900 K": [0.35, 0.35, 0.4, null]}, "highest_power_factor_over_relaxation_time_1e10_W_per_m_K2_s": {"300 K": 6.4, "600 K": 20, "900 K": 38}, "doping_at_that_power_factor_per_cm3": {"300 K": 5e+20, "600 K": 6e+20, "900 K": 6e+20}, "seebeck_coefficient_at_that_power_factor_microvolt_per_K": {"300 K": -38, "600 K": -67, "900 K": -88}, "with_a_coefficient_of_at_least_100_microvolt_per_K": {"highest_power_factor_over_relaxation_time_1e10_W_per_m_K2_s": {"300 K": 3.5, "600 K": 9.3, "900 K": 33}, "doping_at_that_power_factor_per_cm3": {"300 K": 1e+19, "600 K": 4e+19, "900 K": 4e+20}, "seebeck_coefficient_at_that_power_factor_microvolt_per_K": {"300 K": -143, "600 K": -137, "900 K": -101}}, "gap_of_these_bands_eV": 0.56}, "ground_state": {"method": "r²SCAN", "program": "our DFT code", "energy_above_hull_meV_per_atom": 7, "magnetic_order": "none"}, "repeats": [{"of": "Boltzmann transport at a constant relaxation time", "report": ["Where the record gives no value, any figure that this repeat has for it isn't a value either.", "VASP repeated HSE06, without spin–orbit coupling and on a coarser k-mesh, at 20 of the fit's k-points, chiefly those near the carriers' band edges. Its levels near the edges there differ from our DFT code's by up to 15 meV, and the fit was made again with those differences added. What the finer mesh and the coupling do to the bands is still our DFT code's, and is unchecked. The interpolation, the sums and what is assumed of the scattering are the same for both codes.", "The bands then have a gap of 0.57 eV.", "At the same dopings, the Seebeck coefficients in μV/K are −350, −165, −45 and none at 300 K; −435, −246, −91 and none at 600 K; −299, −299, −141 and none at 900 K.", "Undoped, the coefficient is −324 at 300 K; −192 at 600 K; −157 at 900 K.", "The doped conductivities over the relaxation time, in 10¹⁸/(Ω m s), are 0.13, 1.3, 11 and none at 300 K; 0.12, 1.2, 11 and none at 600 K; 0.21, 1.1, 10 and none at 900 K."], "run_times": {"this_calculation": ["Our DFT code, HSE06 single point with band energies, 4 runs (10 atoms, 15 k-points, bands at 5 k-points): 9 to 13 s each on 16 vCPUs (AMD EPYC), summing to 42 s.", "BoltzTraP2, band interpolation and Boltzmann transport (10 atoms, 4 bands, 449 irreducible k-points): 21 s on 4 vCPUs (AMD EPYC).", "BoltzTraP2, band interpolation and search for valleys (10 atoms, 4 bands, 449 irreducible k-points): 17 s on 4 vCPUs (AMD EPYC)."]}}], "notes_on_the_results": {"notes": ["The bands are r²SCAN's, corrected by a fit to HSE06's own levels at 41 k-points. Near the edges the fit misses a point that is left out of it by about 3 meV, on average.", "The bands have a gap of 0.56 eV, against a gap of 0.19 eV in r²SCAN with spin–orbit coupling. HSE06 was made self-consistent on a thin k-mesh, which can widen a narrow gap by about 0.05 eV.", "Within 0.3 eV of their bottom, the conduction bands have minima at the zone-boundary point k = (0, 0, 0.5) (one valley). Here k is in the reciprocal axes of the conventional cell. Valleys with a barrier of under 15 meV between them count as one.", "The undoped crystal's own electrons and holes change the coefficient by 10 μV/K or more up to 10¹⁸ per cm³ at 900 K, and the second set's often at heavier doping and lower temperature too. Those values hang on the gap, and on giving electrons and holes the same relaxation time.", "A null Seebeck coefficient at one doping is where the Fermi level would lie over 0.5 eV beyond the gap, which wasn't calculated.", "The highest power factor is sought among the dopings of 10¹⁷ to 10²¹ per cm³ that give the coefficient the carriers' own sign, and leave the Fermi level within 0.5 eV of the gap. At 300, 600 and 900 K it is still rising at one of those limits. At 300, 600 and 900 K its coefficient is under 100 μV/K in size, so the carriers' own conduction of heat would leave a poor thermoelectric.", "The remaining notes are on the crystal's structure and ground state.", "The crystal lies 7 meV per atom above another structure of this formula, one from our own calculations in space group C2/m too but with its atoms arranged differently.", "In r²SCAN, a gap as narrow as this crystal's is often half the real one, or less."]}, "run_times": {"this_property": ["Our DFT code, r²SCAN+SOC single point with band energies, 7 runs (10 atoms, 90 k-points): from 10 s (bands at 11 k-points) to 38 s (bands at 116 k-points) on 16 vCPUs, summing to 2.4 min.", "Our DFT code, HSE06+SOC single point with band energies, 2 runs (10 atoms, 24 k-points, light settings): 66 s (bands at 12 k-points) and 68 s (bands at 18 k-points) on 16 vCPUs (AMD EPYC).", "BoltzTraP2, band interpolation and Boltzmann transport (10 atoms, 4 bands, 449 irreducible k-points): 31 s on 4 vCPUs (AMD EPYC).", "BoltzTraP2, band interpolation and search for valleys (10 atoms, 4 bands, 449 irreducible k-points): 26 s on 4 vCPUs (AMD EPYC)."]}}